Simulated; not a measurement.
{"formula": "WFeRhIr", "space_group": "I-4m2", "property": "magnetocrystalline anisotropy and orbital moments", "method": {"name": "r²SCAN with spin–orbit coupling, in the projected form, by second variation, summed by tetrahedra", "program": "dft", "known_error": "On 20 ferromagnetic metals in our tests, given their measured structures and orders, it had the measured easy direction for 16 and the anisotropy constant within a factor of two for 10, but another order can reverse its sign. r²SCAN has no unique form for spins that can tilt. On 60 random magnets with small cells, in the DFT code but with smearing, older PAW data and coarser k-meshes, the spin–orbit part in its multicollinear form, which we trust less, differed from the projected form's by a median of 21%, and had the other sign for 6. In the projected form, second variation came within 10% of self-consistent runs for 56 of the 58 of those that had both."}, "notes": ["The anisotropy field is 2K/M, the magnetic hardness is √(K/μ₀M²), and the bound on the energy product is for a coercivity as large as that field.", "With so heavy an element, second variation can be a third off a self-consistent result.", "The anisotropy is for 0 K, and includes the dipolar energy. We haven't tested the orbital moments against measurements.", "The remaining notes are on the crystal's structure and ground state.", "r²SCAN puts the magnetic metals Cr, Fe and Co too low in energy beside many of their compounds, so one that has been made can seem unstable, most of all where that element is among its competing phases.", "r²SCAN can give a metal moments that are too large, or that the real one lacks, and can choose the wrong order."], "structure": {"cell": {"a": 3.869, "c": 7.442}, "sites": [["W", "2a", 0, 0, 0], ["Fe", "2b", 0, 0, 0.5], ["Rh", "2c", 0, 0.5, 0.25], ["Ir", "2d", 0, 0.5, 0.75]], "relaxed_in": "r²SCAN", "starting_structure": "a calculated one from the Alexandria database"}, "values": {"anisotropy_constant_MJ_per_m3": 2.59, "anisotropy_energy_meV_per_magnetic_atom": 0.9, "easy_axis": "c", "direction_is_clear_of_the_k_point_error": true, "anisotropy_field_T": 11, "magnetic_hardness_parameter": 3.08, "bound_on_the_energy_product_kJ_per_m3": 68, "spin_magnetisation_T": 0.59, "orbital_moments_μB": {"spins along c": {"W": 0.023, "Fe": 0.09, "Rh": -0.005, "Ir": 0.004}, "spins along a": {"W": -0.002, "Fe": 0.074, "Rh": 0.006, "Ir": 0.012}}}, "ground_state": {"method": "r²SCAN", "program": "dft", "energy_above_hull_meV_per_atom": 47, "magnetic_order": "ferromagnetic"}, "notes_on_the_results": {"notes": ["Spin–orbit coupling is added to the collinear state by second variation. In r²SCAN the spin moments within atomic spheres are W −0.21, Fe 2.92, Rh 0.11, Ir 0.13 μB.", "The easy axis is c. Spins at right angles to it, along a, cost 0.90 meV per magnetic atom more, so K = 2.59 MJ/m³, to within about 0.12 from the k-points and how they are summed.", "In meV per magnetic atom, the energy along a less that along c is made of +0.93 from spin–orbit coupling in second variation with smearing, −0.03 from removing the smearing and +0.01 from the dipolar fields between the atoms (without a sample's shape). Half the change in each element's spin–orbit energy is W +0.63, Fe +0.30, Rh −0.12, Ir +0.13. That splits what two elements cause together equally between them, and would add up to the first part if second order were exact.", "Orbital moments are means over a site's atoms, projected on orthogonalised (Löwdin) atomic orbitals, in second variation, and positive where parallel to the atom's spin.", "The dipolar part is summed over the spin density of the run without spin–orbit coupling. It leaves out each atom's field on itself, taking an atom to be all the points that lie nearest to it.", "In its projected form, r²SCAN sees the spin density only along the direction that is being tested, so a tilt of the spins away from that direction has no exchange field.", "The finest k-mesh has 23,328 points. The directions' energies are summed on it by tetrahedra, which have no smearing but converge more slowly with the k-mesh. The density, the spin and orbital moments and the elements' shares have a Gaussian smearing of 0.1 eV. The PAW data and the cutoff, of 627 eV, are the defaults of the DFT code."]}, "run_times": {"this_property": ["r²SCAN single point (4 atoms, 864 k-points, spin-polarised): 32 s on 4 vCPUs (Intel Xeon).", "NumPy and SciPy, dipolar sum over the spin density: 2 s on 4 vCPUs (Intel Xeon).", "r²SCAN single point with force-theorem magnetic anisotropy, continued from the converged state, 2 runs (4 atoms, 864 k-points, spin-polarised): 4.5 min (6,912-point k-mesh for the non-self-consistent bands) and 10 min (23,328-point k-mesh for the non-self-consistent bands) on 4 vCPUs (Intel Xeon).", "Together these used 61 vCPU-minutes."]}}